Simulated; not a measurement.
{"material": "amorphous SiO₂/largely crystalline HfO₂ with an oxide layer of 75% Ac and 25% Sr", "family": "dipole layers between amorphous silica and largely crystalline hafnia", "design": {"dopant": "Ac", "codopant": "Sr", "share": 25}, "added_cations_1e14_per_cm2": {"Ac": 5.44, "Sr": 1.81}, "method": "Learned potentials made this structure. NEP89 quenched the two films, and PET-MAD relaxed them, and then, with every mass set to 25 u, melted the middle of the stack at 5000 K, held it at 3200 K for 4.5 ps, cooled it to 1400 K in 9 ps and then to 100 K, and relaxed it. r²SCAN at 500 eV (PAW, Γ point, dipole correction) then relaxed it for up to 12 steps, towards 0.12 eV/Å. Atoms tagged 0 stayed where the potentials put them, and those tagged 2 moved as one body. The undoped stacks' and crystalline oxides' values were calculated beforehand in the DFT code, with the same PAW files. A threshold shift is the vacuum step of a blank, which is the same stack with a layer of HfO₂, less this stack's.", "check_against_measurements": "This method missed its check: for six elements, differences between mean shifts were 0.32 V off, where 0.25 was allowed and predicting no change gives 0.44. That supports a large change's direction, and not its size. The other quantities are unchecked. No measured shift was compared for Ac. Measured with Sr alone, in other stacks: the most negative of five caps of unknown dose (Kirsch et al., Applied Physics Letters, 2008), whose shifts were 0.25 to 0.6 V in size (Sivasubramani et al., VLSI Symposium 2007).", "limits": "There is no silicon channel, gate metal or fixed charge, and the layer was put at the interface by hand. The potentials have no explicit long-range electrostatics. PET-MAD's energies favour large dipoles more than r²SCAN's do, so it probably exaggerates differences between layers. The slab's free faces can set its gap. The melt's height is fixed by an assumed volume for each oxide, which the added thickness mostly repeats.", "note": "This is one small glass. Its step scatters from glass to glass by 0.6 to 1.2 V, depending on the layer, so only the mean of many is a prediction. A state's shares are as the DFT code divides it among the atoms, and another division would give other shares.", "zero_of_the_shifts": "The blank only adds HfO₂ to HfO₂, which should shift nothing, yet its vacuum step lies 0.26 ± 0.05 V from that of the stack with no layer, for an unknown cause. So the zero of these shifts is unsure by about that much, and those from the blank were mostly more negative than the measured ones.", "threshold_shift_of_all_cells_V": {"mean": -0.721, "standard_error": 0.079, "cells": 128, "mean_from_the_stack_with_no_layer": -0.456}, "r2SCAN": {"vacuum_step_hafnia_less_silica_eV": 0.019, "slab_gap_eV": 3.85, "highest_filled_state_shares": {"O": 0.88, "Si": 0.0, "Hf": 0.02, "Ac": 0.09, "Sr": 0.01}, "lowest_empty_state_shares": {"O": 0.7, "Si": 0.21, "Hf": 0.01, "Ac": 0.05, "Sr": 0.03}, "threshold_shift_V": -1.37, "largest_force_left_eV_per_angstrom": 0.058, "dopants": {"Ac": {"effective_coordination_number": 5.31, "oxygen_bond_angstrom": 2.526, "share_of_its_oxygens_on_Si": 0.38, "share_of_its_oxygens_on_Hf": 0.58}, "Sr": {"effective_coordination_number": 4.61, "oxygen_bond_angstrom": 2.511, "share_of_its_oxygens_on_Si": 0.73, "share_of_its_oxygens_on_Hf": 0.18}}, "Si_O_Si_bridges": 44, "oxygens_on_one_Si": 9, "O_O_bonds": 0}, "structure_from_the_learned_potentials": {"cell_angstrom": [10.5, 10.5, 30.0], "elements": "O O O O Si O O Si O Si O Si O O O O O Si Si O O Si Si Si O Si O O O Si O O O Si Si O O O Si O Si O O Si O Si O O Si O O O O O Si O O O O O O Si O Si Si O O O Si O O Si O O Hf O O O O O Hf O Hf Hf O O O Hf Hf O Hf Hf O O Hf Hf O O O O O O O O O Hf O O Hf Hf O O O O O O O Hf O O O Hf Hf Hf O Hf Hf O O O Hf O O O Hf O O O Hf O Hf O Hf O O O O Ac O O O O Ac O Ac O O Sr Ac Ac Sr Ac O", "tags": "1110101011001110101010100111111101010000011100000000000110011100111100011122121222121121222221111111221212212122121121211121112222122112211121221111111111111111111", "positions_angstrom": [[2.816, 5.685, 11.713], [8.972, 5.98, 9.492], [9.865, 1.606, 12.068], [5.884, 2.443, 5.721], [2.589, 1.734, 11.733], [0.564, 1.267, 5.636], [7.256, 1.133, 12.668], [8.22, 1.629, 8.521], [0.902, 7.06, 9.804], [4.008, 5.372, 10.65], [4.979, 0.571, 7.487], [3.121, 4.092, 7.904], [7.423, 8.544, 12.578], [0.641, 9.678, 9.867], [0.278, 4.98, 11.306], [8.508, 2.124, 5.482], [7.793, 8.173, 10.003], [9.2, 8.319, 6.098], [1.456, 8.49, 9.227], [8.0, 7.351, 5.492], [5.597, 0.703, 10.154], [5.835, 0.018, 8.74], [8.574, 8.525, 11.422], [1.862, 1.843, 8.998], [3.276, 1.653, 5.852], [4.355, 7.896, 9.211], [8.16, 2.039, 10.091], [3.261, 4.965, 9.25], [1.965, 3.156, 12.211], [1.63, 4.751, 12.26], [8.101, 3.58, 12.148], [9.315, 9.931, 11.362], [7.012, 6.582, 7.77], [10.228, 6.304, 10.564], [3.934, 6.487, 6.391], [3.024, 8.665, 9.718], [9.583, 1.3, 7.718], [5.411, 6.386, 5.697], [4.66, 1.943, 6.671], [0.157, 7.94, 5.449], [6.974, 6.236, 6.168], [1.245, 4.999, 13.774], [3.022, 1.85, 10.143], [8.361, 2.045, 11.758], [1.915, 0.639, 7.907], [9.534, 1.0, 6.115], [1.792, 3.168, 8.036], [2.84, 7.321, 5.532], [8.152, 7.243, 8.73], [7.395, 0.229, 8.333], [2.162, 9.77, 5.646], [4.149, 7.168, 7.833], [7.429, 4.682, 5.85], [3.195, 5.057, 6.616], [1.643, 8.293, 6.029], [3.795, 1.442, 12.751], [4.778, 6.833, 10.362], [9.048, 9.944, 5.847], [7.467, 2.858, 7.763], [9.548, 7.245, 11.713], [5.056, 4.326, 11.135], [7.191, 8.671, 14.251], [4.41, 3.12, 7.76], [1.981, 0.748, 6.261], [7.42, 1.038, 14.366], [0.501, 1.661, 9.883], [5.538, 8.942, 8.955], [1.582, 0.451, 11.904], [7.337, 3.072, 6.155], [9.196, 7.953, 7.701], [1.437, 8.235, 7.626], [0.183, 0.417, 10.986], [5.971, 8.733, 18.729], [0.579, 8.686, 20.834], [2.214, 0.594, 24.123], [0.462, 6.992, 24.547], [7.189, 5.968, 20.8], [2.218, 9.84, 22.539], [7.562, 3.256, 20.934], [5.715, 9.848, 22.535], [9.213, 0.595, 24.121], [5.715, 7.321, 22.736], [3.819, 2.181, 19.212], [5.714, 0.598, 24.119], [9.213, 7.296, 19.725], [1.955, 9.228, 18.669], [5.714, 2.071, 22.729], [5.73, 10.256, 20.172], [7.466, 8.434, 23.019], [7.465, 4.552, 24.492], [5.714, 5.847, 24.124], [0.466, 3.18, 23.021], [3.966, 4.551, 24.496], [2.668, 0.575, 16.028], [9.12, 9.411, 20.22], [10.153, 4.219, 17.426], [7.74, 0.542, 20.032], [9.694, 9.168, 18.246], [8.765, 4.611, 18.948], [7.246, 8.666, 20.919], [0.464, 4.55, 24.492], [9.215, 7.316, 22.726], [2.851, 4.01, 18.647], [7.468, 6.994, 24.546], [5.118, 0.754, 18.385], [7.465, 3.184, 23.018], [2.214, 7.313, 22.733], [3.892, 0.697, 20.624], [3.963, 8.432, 23.023], [9.227, 5.457, 20.646], [7.465, 9.802, 24.494], [0.463, 9.8, 24.49], [9.462, 2.299, 18.126], [2.215, 2.063, 22.731], [2.014, 1.348, 18.945], [5.819, 5.926, 18.566], [3.962, 6.993, 24.551], [5.893, 4.411, 20.431], [9.216, 2.066, 22.731], [8.596, 4.65, 16.274], [4.644, 4.117, 16.315], [2.547, 5.048, 20.37], [3.964, 3.184, 23.021], [5.716, 7.345, 20.227], [4.357, 5.87, 20.701], [1.961, 10.316, 20.357], [2.214, 5.844, 24.124], [5.714, 4.599, 22.537], [3.964, 1.743, 24.547], [3.966, 9.802, 24.496], [4.081, 5.634, 17.546], [7.463, 1.745, 24.544], [9.212, 9.844, 22.536], [4.316, 8.659, 20.834], [9.186, 2.183, 20.106], [9.215, 4.593, 22.535], [0.464, 1.741, 24.55], [0.725, 5.967, 20.459], [0.818, 7.493, 19.001], [3.966, 3.385, 20.908], [9.214, 5.846, 24.118], [0.612, 3.186, 16.016], [0.465, 8.43, 23.018], [2.217, 4.592, 22.54], [2.619, 6.513, 18.854], [7.711, 7.477, 15.148], [8.436, 2.139, 14.921], [8.087, 7.012, 17.465], [0.057, 6.237, 17.527], [0.104, 3.417, 20.831], [6.004, 1.276, 15.122], [10.446, 0.576, 20.32], [6.705, 2.91, 16.849], [8.009, 10.043, 14.684], [0.603, 0.59, 17.143], [4.087, 7.23, 16.513], [5.614, 3.219, 18.889], [7.01, 4.303, 10.057], [4.417, 9.562, 16.598], [9.562, 4.103, 14.074], [3.009, 2.782, 14.94], [5.106, 10.148, 12.12], [5.616, 9.049, 14.292]]}, "structure_after_r2SCAN": {"cell_angstrom": [10.5, 10.5, 30.0], "elements": "O O O O Si O O Si O Si O Si O O O O O Si Si O O Si Si Si O Si O O O Si O O O Si Si O O O Si O Si O O Si O Si O O Si O O O O O Si O O O O O O Si O Si Si O O O Si O O Si O O Hf O O O O O Hf O Hf Hf O O O Hf Hf O Hf Hf O O Hf Hf O O O O O O O O O Hf O O Hf Hf O O O O O O O Hf O O O Hf Hf Hf O Hf Hf O O O Hf O O O Hf O O O Hf O Hf O Hf O O O O Ac O O O O Ac O Ac O O Sr Ac Ac Sr Ac O", "tags": "1110101011001110101010100111111101010000011100000000000110011100111100011122121222121121222221111111221212212122121121211121112222122112211121221111111111111111111", "positions_angstrom": [[2.807, 5.772, 11.657], [8.95, 5.991, 9.497], [9.886, 1.646, 12.039], [5.884, 2.443, 5.721], [2.599, 1.824, 11.72], [0.564, 1.267, 5.636], [7.286, 1.165, 12.64], [8.22, 1.629, 8.521], [0.875, 7.084, 9.775], [4.009, 5.376, 10.643], [4.979, 0.571, 7.487], [3.121, 4.092, 7.904], [7.374, 8.642, 12.458], [0.712, 9.712, 9.88], [0.252, 5.047, 11.303], [8.508, 2.124, 5.482], [7.796, 8.221, 9.946], [9.2, 8.319, 6.098], [1.477, 8.502, 9.233], [8.0, 7.351, 5.492], [5.585, 0.718, 10.133], [5.835, 0.018, 8.74], [8.557, 8.604, 11.359], [1.862, 1.843, 8.998], [3.276, 1.653, 5.852], [4.386, 7.882, 9.213], [8.17, 2.05, 10.075], [3.268, 4.971, 9.236], [1.941, 3.249, 12.107], [1.627, 4.836, 12.223], [8.091, 3.616, 12.084], [9.325, 9.99, 11.273], [7.012, 6.582, 7.77], [10.2, 6.356, 10.559], [3.934, 6.487, 6.391], [3.046, 8.617, 9.73], [9.583, 1.3, 7.718], [5.411, 6.386, 5.697], [4.66, 1.943, 6.671], [0.157, 7.94, 5.449], [6.974, 6.236, 6.168], [1.289, 5.083, 13.74], [3.026, 1.881, 10.118], [8.377, 2.074, 11.748], [1.915, 0.639, 7.907], [9.534, 1.0, 6.115], [1.792, 3.168, 8.036], [2.84, 7.321, 5.532], [8.152, 7.243, 8.73], [7.395, 0.229, 8.333], [2.162, 9.77, 5.646], [4.149, 7.168, 7.833], [7.429, 4.682, 5.85], [3.195, 5.057, 6.616], [1.643, 8.293, 6.029], [3.801, 1.587, 12.738], [4.846, 6.79, 10.316], [9.048, 9.944, 5.847], [7.467, 2.858, 7.763], [9.529, 7.329, 11.678], [5.013, 4.302, 11.153], [7.225, 8.698, 14.141], [4.41, 3.12, 7.76], [1.981, 0.748, 6.261], [7.479, 1.059, 14.332], [0.489, 1.682, 9.846], [5.544, 8.939, 8.924], [1.607, 0.525, 11.897], [7.337, 3.072, 6.155], [9.196, 7.953, 7.701], [1.437, 8.235, 7.626], [0.203, 0.469, 10.987], [5.831, 9.103, 18.548], [0.518, 9.019, 20.644], [2.137, 0.949, 23.927], [0.385, 7.347, 24.351], [7.106, 6.327, 20.627], [2.141, 10.195, 22.342], [7.478, 3.592, 20.742], [5.638, 10.203, 22.339], [9.136, 0.95, 23.925], [5.638, 7.676, 22.54], [3.73, 2.523, 19.009], [5.637, 0.952, 23.923], [9.142, 7.642, 19.556], [1.921, 9.549, 18.471], [5.637, 2.426, 22.533], [5.674, 10.613, 19.969], [7.389, 8.789, 22.823], [7.388, 4.907, 24.296], [5.637, 6.202, 23.928], [0.389, 3.535, 22.825], [3.889, 4.906, 24.299], [2.61, 0.882, 15.883], [9.052, 9.727, 20.0], [10.158, 4.479, 17.368], [7.673, 0.874, 19.835], [9.635, 9.473, 18.053], [8.694, 5.0, 18.784], [7.157, 9.015, 20.72], [0.388, 4.905, 24.296], [9.138, 7.671, 22.53], [2.688, 4.335, 18.443], [7.391, 7.349, 24.35], [5.1, 1.158, 18.19], [7.388, 3.539, 22.822], [2.138, 7.668, 22.536], [3.839, 1.036, 20.415], [3.886, 8.787, 22.826], [9.134, 5.837, 20.474], [7.388, 10.157, 24.298], [0.386, 10.154, 24.293], [9.393, 2.62, 18.031], [2.138, 2.418, 22.535], [1.927, 1.686, 18.79], [5.744, 6.296, 18.392], [3.886, 7.348, 24.355], [5.824, 4.767, 20.236], [9.139, 2.421, 22.535], [8.596, 4.834, 16.185], [4.586, 4.34, 16.164], [2.462, 5.384, 20.181], [3.887, 3.538, 22.824], [5.613, 7.694, 20.039], [4.28, 6.199, 20.526], [1.913, 10.638, 20.15], [2.137, 6.198, 23.928], [5.637, 4.954, 22.341], [3.887, 2.098, 24.351], [3.889, 10.156, 24.3], [4.014, 5.886, 17.365], [7.387, 2.1, 24.348], [9.135, 10.198, 22.34], [4.215, 9.002, 20.668], [9.126, 2.481, 19.996], [9.139, 4.948, 22.338], [0.388, 2.096, 24.354], [0.649, 6.307, 20.293], [0.771, 7.814, 18.82], [3.874, 3.718, 20.708], [9.137, 6.201, 23.922], [0.57, 3.443, 15.943], [0.389, 8.784, 22.822], [2.14, 4.947, 22.343], [2.568, 6.844, 18.698], [7.809, 7.433, 14.882], [8.496, 2.181, 14.856], [8.068, 7.204, 17.3], [0.026, 6.52, 17.386], [0.055, 3.737, 20.655], [6.06, 1.266, 15.077], [10.375, 0.878, 20.124], [6.646, 3.066, 16.732], [8.076, 10.051, 14.589], [0.505, 0.892, 16.966], [3.939, 7.432, 16.296], [5.476, 3.642, 18.677], [6.977, 4.293, 10.069], [4.328, 9.824, 16.482], [9.514, 4.288, 14.038], [2.921, 3.077, 14.858], [5.052, 10.214, 12.167], [5.66, 9.077, 14.266]]}, "run_times": ["melt and quench of 2 cells with the learned potential PET-MAD, 64 runs (163 atoms): 2,123 to 6,211 s each on 4 vCPUs (AMD EPYC, Intel Xeon).", "r²SCAN relaxation, 128 runs (163 atoms): 343 to 2,501 s each on 16 vCPUs (AMD EPYC, Intel Xeon).", "HSE06 single point, 4 runs (163 atoms): 776 to 2,224 s each on 16 vCPUs (AMD EPYC, Intel Xeon)."]}